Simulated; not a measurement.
{"subject": "Diffusion of one Mo adatom on Si(111), with one CH₃ on each top Si atom", "series": ["Adatoms on Si(111), with one CH₃ on each top Si atom, in which the adatom changes"], "substrate": "The cell has C₉H₃₆Si₅₄ and one adatom, in 11.53 × 11.53 Å at 120°, and is 26.4 Å high. The slab was cut from the bulk crystal, with 3 bilayers and an H-capped back. The lowest bilayer and its H are held. Its lattice constants are r²SCAN+rVV10's. The clean slab was relaxed in each semilocal method, also from one random shake, which found nothing lower by over 0.02 eV.", "method": {"r²SCAN+rVV10": "Plane-wave PAW in the DFT code, with a cutoff of 510 eV (the middle of a smooth one), 2 × 2 k-points centred on Γ, Gaussian smearing of 0.01 eV extrapolated to zero, and a dipole correction. Spin is collinear, with a free moment. Each site and saddle is converged to 0.03 eV/Å on DFT's own forces, and each saddle's DFT curvature along its path is negative or nearly zero, unless a doubt says otherwise. Forces had an SCF tolerance of 1e-6 eV an atom, which is looser than the default. Each energy had the default, and the program's search for lower electronic states.", "rev-vdW-DF2": "Converged in the same way in the same cell, with a cutoff of 510 eV. Its points began at r²SCAN+rVV10's, and it had no search of its own for other sites or paths.", "PBEsol": "Converged in the same way in the same cell, with a cutoff of 510 eV. Its points began at r²SCAN+rVV10's, and it had no search of its own for other sites or paths.", "HSE06+D3(BJ)": "Single points on r²SCAN+rVV10's structures, at 510 eV, with the search for lower electronic states. D3 has its published weights, under which its coefficients can jump along a path, so the barriers are HSE06's without it. Only each route's highest saddle was repeated.", "search": "The learned potential PET-MAD-S v1.6.0 and then PET-OMat-S v1.0.0, corrected to this case's 144 r²SCAN+rVV10 points, proposed the structures. From 8 unlike places it found 62 sites and traced 36 paths between sites. Exchange with the surface's atoms isn't covered. Those counts may include copies that differ only by a turn of a methyl group. Every energy here is DFT's, but which sites a saddle joins, and the stability of each point in other directions, rest on that corrected potential. Two uncorrected potentials also relaxed starts on and between the surface's caps, and gave no new low site. Routes that stop at a minimum beneath the surface weren't sought.", "left_out": "The energies have no zero-point or thermal part, and no spin–orbit coupling. The cell is neutral, and the surface has no defects but those named."}, "known_errors": ["Against 87 measured barriers on flat faces, mostly of metals, r²SCAN+rVV10's median error is 26% (0.08 eV), more often too high than too low, which misses our mark of 20%. Between cases that share an adatom or a substrate and differ by over 0.1 eV, it has the right order in 169 of 186 pairs, with a mean error of 47% of the mean difference. The measurements have errors too, and those of different laboratories sometimes differ severalfold. Only 9 of them aren't on metals (Ge(001), Si(001), TiO2(110), graphene), and there the median error is 31% (0.09 eV), or 26% in PBEsol.", "Against 26 measured adsorption energies of metal atoms, nearly all on metals, r²SCAN+rVV10's median error is 26% (0.53 eV; always guessing the measured median gives 15%), and it binds too strongly in 21. That misses our mark of 10%.", "A harder search from other starts, begun on another potential, was made for 19 random cases of this sort (4 slower ones, on the less symmetric faces above all, had not ended, and may do worse). It changed 1 of 18 barriers by over 0.03 eV (+0.12 eV), and 3 more had a value in only one of the searches. Rearranged structures are only met by chance, and it met one over 0.1 eV below the usual search's lowest in 4 of those cases. In one its lowest site was 0.1 eV (3%) lower.", "Thicker or wider slabs of this sort weren't tried with an adatom."], "meanings": "An adsorption energy is from the clean slab and the free atom, and is negative where the atom binds. A barrier for hopping is the highest saddle on the lowest route that was found from the adatom's lowest site to a copy of it, less that site's energy. A structure counts as rearranged, and not as a site, if an atom of the slab has left its place, or if the adatom lies over 2 Å below where it would touch the slab from above (by covalent radii). The capping C isn't counted in that height, so a site may lie between the caps or under them. At a site no such C has come off the slab. Hydrogen isn't counted in that height, and at a site the hydrogens may have turned, and one may have left its atom, by up to 4.2 Å.", "doubts": ["Some of these results are doubtful; see the notes after them."], "energies_eV": {"adsorption energy": {"rev-vdW-DF2": -2.51, "PBEsol": -3.439, "HSE06+D3(BJ)": -1.974}, "adsorption energy in a structure with a surface bond to H opened": {"r²SCAN+rVV10": -0.486, "rev-vdW-DF2": -0.751, "PBEsol": -0.854}}, "not_found": ["r²SCAN+rVV10 has no barrier for hopping in the easiest direction, as its search ended with no route whose site and highest saddle it had both matched to converged ones."], "agreement_between_methods": ["The adsorption energy spans 1.578 eV among these 4 methods, or 65% of their mean size.", "The adsorption energy in a structure with a surface bond to H opened spans 0.368 eV among these 3 methods, or 53% of their mean size.", "They agree on the sign of each energy that more than one of them gives."], "sites_and_saddles_in_r²SCAN+rVV10": {"lowest site": {"nearest_neighbours_A": "3 H at 2.06, 3 Si at 2.42, 3 C at 2.55, 3 Si at 2.70", "height_over_the_clean_slab's_outermost_atom_A": -1.57, "most_displaced_atom_of_the_slab_but_any_H_that_keeps_its_bond": "C, by 0.10 Å", "adatom's_Hirshfeld_moment_muB": 0.0, "highest_filled_and_lowest_empty_level_at_the_sampled_k_points_from_the_vacuum_eV": {"r²SCAN+rVV10": [-3.22, -2.55], "HSE06+D3(BJ)": [-3.44, -2.37]}, "atoms_around_the_adatom_A": "Mo 0.00 0.00 0.00; H 0.00 -1.25 1.64; H -1.08 0.62 1.64; H 1.08 0.63 1.64; Si 2.00 1.12 -0.76; Si -1.97 1.17 -0.76; Si -0.03 -2.30 -0.76; C 2.01 1.06 1.15; C -0.08 -2.27 1.15; C -1.93 1.21 1.15; Si 0.01 2.25 -1.50; Si -1.96 -1.11 -1.50; Si 1.94 -1.14 -1.50; H 2.82 0.44 1.52; H -1.03 -2.66 1.52; H -1.79 2.22 1.52; H 0.75 -2.83 1.58; H -2.83 0.77 1.58; H 2.08 2.06 1.58; H 0.50 3.59 1.62; H -3.36 -1.36 1.63; H 2.86 -2.24 1.63"}, "structure with a surface bond to H opened": {"found": "Apart from the search, by a relaxation that began with the atom inside such a bond. Here one C–H bond has gone from 1.09 to 2.80 Å, with that H 1.73 Å from the adatom. Any other method relaxed this structure.", "nearest_neighbours_A": "1 H at 1.73, 1 C at 2.13", "height_over_the_clean_slab's_outermost_atom_A": 1.13, "most_displaced_atom_of_the_slab_but_any_H_that_keeps_its_bond": "H, by 2.54 Å, with its neighbours 1 Mo at 1.73 Å", "adatom's_Hirshfeld_moment_muB": 3.62, "atoms_around_the_adatom_A": "Mo 0.00 0.00 0.00; H 1.14 0.09 1.29; C 1.54 -0.06 -1.48; H -1.70 -0.95 -1.28; H -1.89 0.86 -1.22; H 2.13 0.82 -1.19; H 2.13 -0.94 -1.17; H 0.17 2.47 -1.15; H -0.04 -2.50 -1.14; C -2.32 -0.09 -1.57; H -3.29 -0.22 -1.08; H -1.48 3.12 -1.11; C -0.48 3.27 -1.53; Si 1.40 -0.08 -3.36; C -0.49 -3.42 -1.53; H -1.50 -3.50 -1.12; H 2.36 3.13 -1.10"}}, "clean_surface": {"band_edges_on_a_Γ_centred_3x3_mesh_from_the_vacuum_eV": {"r²SCAN+rVV10": [-3.96, -2.72], "HSE06+D3(BJ)": [-4.23, -2.56]}, "the_same_at_the_k_points_of_the_adatom's_runs,_which_can_miss_the_edges": {"r²SCAN+rVV10": [-3.96, -2.73], "HSE06+D3(BJ)": [-4.23, -2.56]}}, "free_atom": {"moment_muB": {"r²SCAN+rVV10": 6.0, "rev-vdW-DF2": 6.0, "PBEsol": 6.0, "HSE06+D3(BJ)": 6.0}}, "notes_on_the_results": {"doubts": ["The search's lowest site opens no bond of the surface's caps. A separate start, with the atom inside one of the surface's bonds to H, ended with one C–H bond open, 1.38 eV higher in r²SCAN+rVV10. That is only a local minimum, and other such structures, which can be far lower, weren't sought.", "The search in r²SCAN+rVV10 stopped at its limit of paths or time, with rival routes untraced, so a barrier may be too high."]}, "run_times": ["r²SCAN+rVV10 relaxation of a clean slab (99 atoms): 86 s on 16 vCPUs (AMD EPYC).", "search for sites and paths on the learned potential PET-MAD-S v1.6.0 (100 atoms): 6,801 s on 8 vCPUs (Intel Xeon).", "r²SCAN+rVV10 single points that steer the search in the DFT code, 35 runs (100 atoms): 97 to 661 s each on 16 vCPUs (AMD EPYC, AMD EPYC 9755, AMD EPYC 9R45, Intel Xeon, Intel Xeon 6975P-C).", "search for sites and paths on the learned potential PET-MAD-S v1.6.0, corrected to the DFT points so far, 4 runs (100 atoms): 5,606 to 8,731 s each on 16 vCPUs (AMD EPYC, Intel Xeon).", "r²SCAN+rVV10 points that settle a minimum, and its search for lower states, in the DFT code, 10 runs (100 atoms): 225 to 760 s each on 16 vCPUs (AMD EPYC, AMD EPYC 9755, Intel Xeon, Intel Xeon 6975P-C).", "r²SCAN+rVV10 points that settle a saddle, and its search for lower states, in the DFT code, 6 runs (100 atoms): 173 to 1,625 s each on 16 vCPUs (AMD EPYC, AMD EPYC 9755, Intel Xeon).", "search for sites and paths on the learned potential PET-OMat-S v1.0.0, corrected to the DFT points so far (100 atoms): 27,201 s on 16 vCPUs (AMD EPYC).", "search for sites and paths on a learned potential, with no result as it passed its time limit: 36,004 s on 16 vCPUs (Intel Xeon).", "search for sites and paths on a learned potential, with no result as it passed its time limit: 36,004 s on 32 vCPUs (Intel Xeon).", "search for sites between the caps, on the learned potential PET-MAD-S v1.6.0 (100 atoms): 92 s on 16 vCPUs (Intel Xeon).", "search for sites between the caps, on the learned potential PET-OMat-S v1.0.0 (100 atoms): 116 s on 16 vCPUs (AMD EPYC).", "r²SCAN+rVV10 single point of a clean slab, with the search for lower states, in the DFT code (99 atoms): 66 s on 16 vCPUs (AMD EPYC).", "r²SCAN+rVV10 states of a free atom in the DFT code (1 atoms): 32 s on 8 vCPUs (AMD EPYC).", "r²SCAN+rVV10 single point of a clean slab, for its band edges, in the DFT code (99 atoms): 8 s on one H200.", "r²SCAN+rVV10 points that settle a minimum, and its search for lower states, in the DFT code (100 atoms): 57 s on one H100.", "rev-vdW-DF2 relaxation of a clean slab, 2 runs (99 atoms): 27 to 141 s each on 16 vCPUs (AMD EPYC).", "rev-vdW-DF2 points that settle a minimum, and its search for lower states, in the DFT code, 2 runs (100 atoms): 27 to 48 s each on one H100.", "PBEsol relaxation of a clean slab, 2 runs (99 atoms): 20 to 105 s each on 16 vCPUs (AMD EPYC, Intel Xeon).", "PBEsol points that settle a minimum, and its search for lower states, in the DFT code, 2 runs (100 atoms): 36 to 41 s each on one H100.", "rev-vdW-DF2 single point of a clean slab, with the search for lower states, in the DFT code (99 atoms): 82 s on 16 vCPUs (AMD EPYC).", "rev-vdW-DF2 states of a free atom in the DFT code (1 atoms): 24 s on 8 vCPUs (AMD EPYC).", "PBEsol single point of a clean slab, with the search for lower states, in the DFT code (99 atoms): 137 s on 16 vCPUs (Intel Xeon).", "PBEsol states of a free atom in the DFT code (1 atoms): 13 s on 8 vCPUs (AMD EPYC).", "HSE06+D3(BJ) single point of a clean slab, with the search for lower states, in the DFT code (99 atoms): 576 s on 32 vCPUs (AMD EPYC 9755).", "HSE06+D3(BJ) states of a free atom in the DFT code (1 atoms): 25 s on 8 vCPUs (AMD EPYC).", "HSE06+D3(BJ) single point of a clean slab, for its band edges, in the DFT code (99 atoms): 78 s on 32 vCPUs (AMD EPYC 9755).", "HSE06+D3(BJ) single points, with the search for lower states, in the DFT code (100 atoms): 24 s on one H100."]}